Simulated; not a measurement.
{"formula": "RbLiLa2S4", "space_group": "Cmcm", "property": "electric field gradients and quadrupole couplings", "method": {"name": "r²SCAN+rVV10", "program": "dft", "known_error": "In our tests on 74 crystals, 83 quadrupole couplings of various elements lay typically 10% from the measured ones, and within 25% four times in five, though small ones can be far off."}, "notes": ["The gradients are for atoms at rest. Vzz is the tensor's principal value of largest size. A coupling is the size of eQVzz/h, for the isotope's tabulated quadrupole moment Q (Stone, IAEA, INDC(NDS)-0833, 2021). A site's number counts its element's sites in the structure's order.", "The remaining notes are on the crystal's structure and ground state.", "The gap in r²SCAN+rVV10 is typically 20 to 30% too narrow, by our tests."], "caution": "Some of these results are doubtful; see the notes after them.", "values": {"sites": {"Rb": {"Vzz_1e21_V_per_m2": -1.47, "asymmetry": 0.65, "isotope": "87Rb", "quadrupole_coupling_size_MHz": 4.73, "highest_NQR_line_MHz": 2.53}, "Li": {"Vzz_1e21_V_per_m2": -0.058, "asymmetry": 0.1, "isotope": "7Li", "quadrupole_coupling_size_MHz": 0.056, "highest_NQR_line_MHz": 0.028}, "La": {"Vzz_1e21_V_per_m2": 3.31, "asymmetry": 0.43, "Vzz_axis": "at 86° to its shortest bond (to S)", "isotope": "139La", "quadrupole_coupling_size_MHz": 16.5, "highest_NQR_line_MHz": 3.46}, "S1": {"Vzz_1e21_V_per_m2": -0.99, "asymmetry": 0.92, "isotope": "33S", "quadrupole_coupling_size_MHz": 1.66, "highest_NQR_line_MHz": 0.938}, "S2": {"Vzz_1e21_V_per_m2": -1.4, "asymmetry": 0.74, "isotope": "33S", "quadrupole_coupling_size_MHz": 2.35, "highest_NQR_line_MHz": 1.28}, "S3": {"Vzz_1e21_V_per_m2": 0.68, "asymmetry": 0.71, "isotope": "33S", "quadrupole_coupling_size_MHz": 1.15, "highest_NQR_line_MHz": 0.62}}}, "structure": {"cell": {"a": 4.244, "b": 14.132, "c": 14.402}, "sites": [["Rb", "4c", 0, 0.1061, 0.25], ["Li", "4c", 0, 0.8334, 0.25], ["La", "8f", 0, 0.3664, 0.0598], ["S", "4a", 0, 0, 0], ["S", "4c", 0, 0.4207, 0.25], ["S", "8f", 0, 0.2598, 0.61]], "relaxed_in": "r²SCAN+rVV10", "starting_structure": "a calculated one from the Alexandria database"}, "ground_state": {"method": "r²SCAN+rVV10", "program": "dft", "energy_above_hull_meV_per_atom": 5, "magnetic_order": "none"}, "notes_on_the_results": {"notes": ["Where the asymmetry is near 1, Vzz's sign and axis say little."]}, "run_times": {"this_property": ["r²SCAN+rVV10 single point with electric field gradients (16 atoms, 96 k-points): 9 s on 16 vCPUs (AMD EPYC)."]}}